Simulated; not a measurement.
{"subject": "A step of wet etching: the Al–N bond of [Al(OH)₃–NH₂]⁻, attacked in water by H₂O₂, keeping its O–O bond, with 3 further water molecules", "context": "The cluster is a free molecule that stands for one site of AlN in an alkali, with no lattice to hold it. A metal starts with at most four neighbours here, fewer than it has in many solids, and so may react far more easily than its film. Its levels include its uptake of water, which is taken to be fast, so they aren't like for like with a nonmetal's. It can take up only the case's own few waters, which it shares with any second metal, so it may still have too few. The etchant is met in peroxide baths. Clusters and etchants are crossed systematically, so this needn't be a workable etch, and one step's rate isn't a film's etch rate.", "cluster_smiles": "[OH][Al-:1]([OH])([OH])[NH2:2]", "etchant_smiles": "[OH:3]O", "numbered_atoms": "1 is the centre, 2 leaves it, and 3 or an atom like it attacks. Protons on N, O, S and halogens are free to move, so the names are of the starting forms.", "total_charge": -1, "method": {"search": "A learned potential (OrbMol-v2), with a correction for the solvent that we fitted to DFT, searched at random for the complexes, intermediates and saddles, with protons passing directly or by way of the other molecules. It kept only paths on which the named etchant breaks the named bond, though a water may bind the centre too, and which leave the cluster's other bonds whole. So an attack by another of the molecules, on another bond or on a capping group may be faster. Most of that search ran on a quicker network that we taught to copy the potential, which then refined the lowest. A second search tried more of the waters on each metal, and other ways of sharing them and their protons, at the minima and saddles of the likelier paths, and a third did so again at those that then seemed to decide the barrier. DFT converged those that seemed clearly lower, and ωB97M-V chose among them. B3LYP-D4 binds each of a metal's ligands about 10 kJ/mol more weakly than ωB97M-V. That, and its liking for H₃O⁺, were then allowed for in choosing those forms, the paths and the side wells. All structures are closed shells, so no path by way of radicals, or of the solid's own electrons and holes, was searched.", "structures_and_vibrations": "B3LYP-D4 in PySCF, in a C-PCM continuum of water with SMD's radii (but at least 2 Å for metals), then converged the lowest candidates, followed each saddle downhill to both its ends by relaxations in short steps, and gave the vibrations, by differences of its forces. Its basis is def2-SVP on H to F, and def2-TZVP on heavier atoms without the main groups' f functions, with diffuse functions on N, chalcogens and halogens. Every structure, vibration and energy here is from DFT or beyond. ", "energies": "Final energies are single points by PySCF, in the def2-TZVPD basis with density fitting, in SMD's continuum of water at 25 °C, with SMD18's radii for Br and I and at least 2 Å for each metal. Elements past Kr have def2's scalar-relativistic core potentials, and there is no other relativity, no spin–orbit coupling and no counterpoise correction. The second continuum is C-PCM, with 1.2 times the van der Waals radii (1.32 Å for H, and at least 2.4 Å for metals) and no surface tensions. The values in a vacuum are on the same structures. There most ions with two or more negative charges don't bind their last electrons, which only the basis holds in. CCSD(T) is a composite estimate of its basis limit in a vacuum, with ωB97M-V's solvation energy added: Hartree–Fock in quadruple zeta, MP2's correlation extrapolated from triple and quadruple zeta (both by PySCF), and Psi4's DLPNO-CCSD(T) less its local MP2 in triple zeta, with its normal cut-offs, but for a tight one on pairs and looser ones on triples. The bases are jun-cc-pV(n+d)Z for H, B to F and Al to Cl, cc-pwCVnZ for the d block, and aug-cc-pwCVnZ less its highest diffuse shell for the heavier p block, with core potentials from Cu on. The d block's outer cores and the heavier p block's d shells are correlated, and other cores are frozen. On 14 small reactions of ours, the local approximation was 0.014 eV (0.6% of their mean size) from canonical CCSD(T) on average, and at most 0.04 eV (3%), and bound every complex a little too weakly. ωB97M-V was repeated in def2-QZVPPD, as a check of the basis. Psi4 repeated ωB97M-V as a second code, with PCMSolver's IEF-PCM on the same spheres, in the median of five tilings. It began from PySCF's orbitals in a small basis, and took from PySCF SMD's surface tensions and any core potentials' integrals.", "charges_and_bond_orders": "Charges, Wiberg's bond orders (both in intrinsic atomic orbitals) and frontier levels are ωB97M-V's in SMD. Atoms are numbered by their lines in that point's own structure, and angles are in degrees.", "free_energies": "A free energy adds to each method's energy the zero-point and thermal terms of a rigid rotor and harmonic oscillator, with Grimme's free-rotor entropy for soft modes, at 1 mol/L. Each state is the lowest arrangement that was found for it, with no symmetry number or entropy of conformers, so values are for one bond. Changes of conformer and of hydrogen bonds, the moves of protons away from an intermediate's centre or within the reactants' and products' complexes, and a metal's uptake of water are all taken to be fast.", "barriers_and_rates": "The barrier is the largest rise in free energy along the path, from the separate reactants, their complex, or any intermediate that is reached before that rise's top. B3LYP-D4, with estimated thermal terms, judges which minima off the path are so reached. But where such a minimum seemed deep enough to raise the barrier, and its way in lay within about 30 kJ/mol of that top, ωB97M-V at 25 °C settles it for all methods. Every method's barrier is along the path that is lowest by ωB97M-V, which needn't be its own lowest. Rates are Eyring's, with no tunnelling or recrossing. The continuum is that of pure water at 25 °C at every temperature, which is a rough stand-in for a hot or concentrated bath, and its own entropy is counted in the energy. Bringing molecules together costs a gas's entropy here, so a barrier from the separate reactants probably grows too fast with temperature, by roughly 15 kJ/mol in 100 K, and these rates give no reliable activation energy."}, "known_errors": "These calculations missed their check against measurements, in every method. On 31 measured rates of molecules in water, ωB97M-V's barriers are 13 kJ/mol (17%) off on average, which is over a hundredfold in rate. It orders 49 of 53 clearly different pairs of molecules' rates rightly, but its differences are about as far off as the measured ones are large. Against 19 etch rates of Si, Ge and their compounds, each taken as one site's barrier, it's 27 kJ/mol (30%) off, and orders only 16 of 21 clear pairs rightly, so it doesn't predict selectivities. Its 22 activation energies are 30 kJ/mol (51%) too low on average. No molecule tested an oxidation, fluoride's attack on Si, or any bond of Si or Ge but Si–O, and nothing tested HfO₂, ZrO₂, a low-k film or any III–V compound but AlN. For metals, ωB97M-V's barriers are 15 kJ/mol (29%) too low on average for eight exchanges on dissolved Al and Ga. Against nine etch rates of metals' oxides they are 44 (54%) too low, and order only 8 of 14 clear pairs rightly. In our own tests, three new searches in place of the one, with an earlier and less thorough way of following them up, moved 102 barriers by 4 kJ/mol (6%) on average, 13 of them by over 10, and by at most 26. Converging and vibrating the structures again in a triple-zeta basis on every atom moved 21 smaller cases' barriers by 1.2 kJ/mol (1.4%) on average, and by at most 4. The forces leave out the grid's response. Adding it, on a finer grid, moved 34 structures' free energies by 0.3 kJ/mol on average (0.4% of a typical barrier), and by at most 3.", "separate_reactants": {"about": "The zero of every level is the cluster alone at 1 mol/L, and the etchant together with its waters at 1 mol/L, each in the continuum. Its metal has taken up no more water there, so the other levels include any that it then binds.", "cluster": {"centre": "Al2", "centre's_charge": 1.45, "centre's_neighbours": [{"atoms": "Al2–N1", "group": "NH₂, which leaves", "length_ang": 1.832, "bond_order": 0.68, "charge": -1.14, "hydrogen_bonds_accepted": 0}, {"atoms": "Al2–O3", "group": "OH", "length_ang": 1.779, "bond_order": 0.58, "charge": -1.02, "hydrogen_bonds_accepted": 0, "angle_from_the_leaving_atom": 110}, {"atoms": "Al2–O4", "group": "OH", "length_ang": 1.782, "bond_order": 0.59, "charge": -1.02, "hydrogen_bonds_accepted": 0, "angle_from_the_leaving_atom": 108}, {"atoms": "Al2–O5", "group": "OH", "length_ang": 1.781, "bond_order": 0.58, "charge": -1.02, "hydrogen_bonds_accepted": 0, "angle_from_the_leaving_atom": 118}], "highest_filled_eV": -8.78, "lowest_empty_eV": 0.698}, "etchant_with_its_waters": {"molecules": "H₂O₂ + 3 H₂O", "highest_filled_eV": -10.452}}, "mechanism": "binding first: the metal takes a new group, beside its waters or in place of one, and the bond breaks afterwards", "lowest_path_found": [{"point": "the reactants' complex", "molecules": "AlH₇NO₄⁻ + H₂O₂ + 2 H₂O", "free_energy_at_25_C_kJ_per_mol": {"ωB97M-V": -55.0, "PBE0-D3(BJ)": -56.8, "r²SCAN-D4": -70.1, "LC-ωPBE-D3(BJ)": -56.1, "CCSD(T)": -47.7, "ωB97M-V in C-PCM": -57.4}, "energy_without_thermal_terms_by_ωB97M-V_kJ_per_mol": -130.6, "centre": "Al2", "centre's_charge": 1.44, "centre's_neighbours": [{"atoms": "Al2–N5", "group": "NH₃, which leaves", "length_ang": 2.095, "bond_order": 0.31, "charge": -0.79, "hydrogen_bonds_accepted": 0}, {"atoms": "Al2–O1", "group": "OH", "length_ang": 1.824, "bond_order": 0.52, "charge": -0.94, "hydrogen_bonds_accepted": 1, "angle_from_the_leaving_atom": 85}, {"atoms": "Al2–O3", "group": "OH", "length_ang": 1.8, "bond_order": 0.59, "charge": -1.0, "hydrogen_bonds_accepted": 0, "angle_from_the_leaving_atom": 87}, {"atoms": "Al2–O4", "group": "OH", "length_ang": 1.867, "bond_order": 0.49, "charge": -0.96, "hydrogen_bonds_accepted": 1, "angle_from_the_leaving_atom": 174}, {"atoms": "Al2–O10", "group": "OH", "length_ang": 1.825, "bond_order": 0.51, "charge": -0.93, "hydrogen_bonds_accepted": 1, "angle_from_the_leaving_atom": 85}]}, {"point": "saddle 1", "what": "Between the two ends of its descents, Al2–O7 forms.", "unstable_mode_per_cm": "102i", "that_mode_mostly_changes": ["Al2–O7"], "free_energy_at_25_C_kJ_per_mol": {"ωB97M-V": -12.2, "PBE0-D3(BJ)": -17.5, "r²SCAN-D4": -30.0, "LC-ωPBE-D3(BJ)": -13.3, "CCSD(T)": -4.1, "ωB97M-V in C-PCM": -14.3}, "energy_without_thermal_terms_by_ωB97M-V_kJ_per_mol": -79.7, "centre": "Al2", "centre's_charge": 1.49, "centre's_neighbours": [{"atoms": "Al2–N5", "group": "NH₃, which leaves", "length_ang": 1.976, "bond_order": 0.38, "charge": -0.81, "hydrogen_bonds_accepted": 0}, {"atoms": "Al2–O1", "group": "OH", "length_ang": 1.773, "bond_order": 0.55, "charge": -0.92, "hydrogen_bonds_accepted": 2, "angle_from_the_leaving_atom": 103}, {"atoms": "Al2–O3", "group": "OH", "length_ang": 1.744, "bond_order": 0.65, "charge": -1.01, "hydrogen_bonds_accepted": 0, "angle_from_the_leaving_atom": 100}, {"atoms": "Al2–O4", "group": "OH", "length_ang": 1.743, "bond_order": 0.67, "charge": -1.01, "hydrogen_bonds_accepted": 0, "angle_from_the_leaving_atom": 98}, {"atoms": "Al2–O7", "group": "O(O)", "length_ang": 2.967, "bond_order": 0.1, "charge": -0.57, "hydrogen_bonds_accepted": 2, "angle_from_the_leaving_atom": 176}]}, {"point": "intermediate 1", "what": "an intermediate with the bond whole, and a new group other than water on the metal", "molecules": "AlH₇NO₅⁻ + 3 H₂O", "free_energy_at_25_C_kJ_per_mol": {"ωB97M-V": -57.9, "PBE0-D3(BJ)": -57.9, "r²SCAN-D4": -72.9, "LC-ωPBE-D3(BJ)": -57.4, "CCSD(T)": -51.7, "ωB97M-V in C-PCM": -60.7}, "energy_without_thermal_terms_by_ωB97M-V_kJ_per_mol": -133.8, "centre": "Al2", "centre's_charge": 1.43, "centre's_neighbours": [{"atoms": "Al2–N5", "group": "NH₃, which leaves", "length_ang": 2.067, "bond_order": 0.33, "charge": -0.8, "hydrogen_bonds_accepted": 0}, {"atoms": "Al2–O1", "group": "OH", "length_ang": 1.819, "bond_order": 0.51, "charge": -0.93, "hydrogen_bonds_accepted": 2, "angle_from_the_leaving_atom": 91}, {"atoms": "Al2–O3", "group": "OH", "length_ang": 1.789, "bond_order": 0.61, "charge": -1.0, "hydrogen_bonds_accepted": 0, "angle_from_the_leaving_atom": 89}, {"atoms": "Al2–O4", "group": "OH", "length_ang": 1.803, "bond_order": 0.55, "charge": -0.95, "hydrogen_bonds_accepted": 1, "angle_from_the_leaving_atom": 87}, {"atoms": "Al2–O7", "group": "O(O)", "length_ang": 1.923, "bond_order": 0.42, "charge": -0.57, "hydrogen_bonds_accepted": 1, "angle_from_the_leaving_atom": 174}]}, {"point": "saddle 2", "what": "Between the two ends of its descents, Al2–N5 breaks.", "unstable_mode_per_cm": "124i", "that_mode_mostly_changes": ["Al2–N5"], "free_energy_at_25_C_kJ_per_mol": {"ωB97M-V": -45.0, "PBE0-D3(BJ)": -43.9, "r²SCAN-D4": -55.2, "LC-ωPBE-D3(BJ)": -40.3, "CCSD(T)": -39.5, "ωB97M-V in C-PCM": -55.4}, "energy_without_thermal_terms_by_ωB97M-V_kJ_per_mol": -104.3, "centre": "Al2", "centre's_charge": 1.46, "centre's_neighbours": [{"atoms": "Al2–N5", "group": "NH₃, which leaves", "length_ang": 3.088, "bond_order": 0.1, "charge": -0.84, "hydrogen_bonds_accepted": 0}, {"atoms": "Al2–O1", "group": "OH", "length_ang": 1.772, "bond_order": 0.56, "charge": -0.95, "hydrogen_bonds_accepted": 1, "angle_from_the_leaving_atom": 79}, {"atoms": "Al2–O3", "group": "OH", "length_ang": 1.759, "bond_order": 0.63, "charge": -1.0, "hydrogen_bonds_accepted": 0, "angle_from_the_leaving_atom": 73}, {"atoms": "Al2–O4", "group": "OH", "length_ang": 1.769, "bond_order": 0.58, "charge": -0.95, "hydrogen_bonds_accepted": 1, "angle_from_the_leaving_atom": 79}, {"atoms": "Al2–O7", "group": "O(O)", "length_ang": 1.818, "bond_order": 0.49, "charge": -0.59, "hydrogen_bonds_accepted": 1, "angle_from_the_leaving_atom": 177}]}, {"point": "the products' complex", "molecules": "AlH₄O₅⁻ + NH₃ + 3 H₂O", "free_energy_at_25_C_kJ_per_mol": {"ωB97M-V": -63.8, "PBE0-D3(BJ)": -68.3, "r²SCAN-D4": -78.2, "LC-ωPBE-D3(BJ)": -62.0, "CCSD(T)": -59.2, "ωB97M-V in C-PCM": -72.0}, "energy_without_thermal_terms_by_ωB97M-V_kJ_per_mol": -122.1, "centre": "Al2", "centre's_charge": 1.5, "centre's_neighbours": [{"atoms": "Al2–N5", "group": "NH₃, which leaves", "length_ang": 4.21, "bond_order": 0, "charge": -0.82, "hydrogen_bonds_accepted": 1}, {"atoms": "Al2–O1", "group": "OH", "length_ang": 1.757, "bond_order": 0.63, "charge": -1.0, "hydrogen_bonds_accepted": 0}, {"atoms": "Al2–O3", "group": "OH", "length_ang": 1.769, "bond_order": 0.58, "charge": -0.96, "hydrogen_bonds_accepted": 1}, {"atoms": "Al2–O4", "group": "OH", "length_ang": 1.765, "bond_order": 0.58, "charge": -0.94, "hydrogen_bonds_accepted": 1}, {"atoms": "Al2–O7", "group": "O(O)", "length_ang": 1.805, "bond_order": 0.48, "charge": -0.61, "hydrogen_bonds_accepted": 1}]}], "barrier": {"at_25_C_kJ_per_mol": {"ωB97M-V": 42.8, "PBE0-D3(BJ)": 39.3, "r²SCAN-D4": 40.1, "LC-ωPBE-D3(BJ)": 42.8, "CCSD(T)": 43.7, "ωB97M-V in C-PCM": 43.1}, "range_over_the_methods_kJ_per_mol": 4.4, "that_range_as_percent_of_ωB97M-V's_barrier": 10, "by_ωB97M-V_it_runs": "from the reactants' complex to saddle 1", "its_parts_by_ωB97M-V_kJ_per_mol": {"energy_in_a_vacuum": 128.0, "the_continuum": -77.0, "zero_point_energy": -6.1, "thermal_enthalpy": 0.2, "minus_T_times_entropy": -2.4}, "the_same_rise_by_the_structures'_B3LYP-D4_kJ_per_mol": 31.6, "the_same_rise_in_repeats_kJ_per_mol": {"ωB97M-V/def2-QZVPPD": 42.4, "ωB97M-V by Psi4": 42.7}}, "rates": [{"celsius": 25, "barrier_by_ωB97M-V_kJ_per_mol": 42.8, "log10_of_the_rate_per_second_with_1_mol_per_L_of_etchant": {"ωB97M-V": 5.3, "PBE0-D3(BJ)": 5.9, "r²SCAN-D4": 5.8, "LC-ωPBE-D3(BJ)": 5.3, "CCSD(T)": 5.1, "ωB97M-V in C-PCM": 5.2}}, {"celsius": 80, "barrier_by_ωB97M-V_kJ_per_mol": 42.5, "log10_of_the_rate_per_second_with_1_mol_per_L_of_etchant": {"ωB97M-V": 6.6, "PBE0-D3(BJ)": 7.1, "r²SCAN-D4": 7.0, "LC-ωPBE-D3(BJ)": 6.6, "CCSD(T)": 6.4, "ωB97M-V in C-PCM": 6.5}}], "net_reaction": {"about": "That bond's reaction with the neutral reagent, between separate molecules in the continuum with no explicit water, each at 1 mol/L but for water, which is pure. Against eight measured equilibria, ωB97M-V's net reactions are 28 kJ/mol (109%) too favourable for the four in which HF replaces a borate's OH, and 6 (47%) off on average for the rest.", "smiles": "OO + [NH2][Al-]([OH])([OH])[OH] >> N + O[O][Al-]([OH])([OH])[OH]", "free_energy_at_25_C_kJ_per_mol": {"ωB97M-V": -69.7, "PBE0-D3(BJ)": -66.9, "r²SCAN-D4": -73.4, "LC-ωPBE-D3(BJ)": -67.3, "CCSD(T)": -70.2, "ωB97M-V in C-PCM": -72.7}, "energy_without_thermal_terms_by_ωB97M-V_kJ_per_mol": -72.5}, "other_saddles_or_held_points": {"about": "These are the structures' own B3LYP-D4 energies, with no thermal terms, above the reactants' complex. None is on the paths above.", "list": [{"between": ["the reactants' complex", "an intermediate with the bond whole, and a new group other than water on the metal"], "is_a_saddle": true, "energy_kJ_per_mol": 51.1, "changing_bonds_ang": ["Al–O 2.92"]}, {"between": ["intermediate 1", "an intermediate with the bond whole, and a new group other than water on the metal"], "is_a_saddle": true, "energy_kJ_per_mol": 64.4, "changing_bonds_ang": ["O–H 1.07", "O–H 1.33", "O–H 1.42", "O–H 1.12"]}]}, "starts_in_the_search": 9775, "series": ["[M(OH)₃–NH₂]⁻, in which what changes is the element M", "[Al(OH)₃–NH₂]⁻ with each etchant"], "structures_ang": {"the separate cluster": ["N -0.769 0.861 0.921", "Al 0.223 -0.254 -0.141", "O -0.283 -1.943 0.098", "O 0.084 0.302 -1.828", "O 1.969 -0.392 0.179", "H -0.775 1.870 0.774", "H -0.891 0.688 1.918", "H -1.234 -2.110 0.071", "H -0.803 0.553 -2.120", "H 2.479 0.426 0.128"], "the reactants' complex": ["O 0.890 -0.917 0.904", "Al -0.063 0.618 1.152", "O -0.418 1.089 2.852", "O 1.383 1.761 0.851", "N -1.720 -0.657 1.286", "O -1.436 -0.009 -2.323", "O -0.112 -0.478 -2.666", "O 1.985 1.284 -1.760", "O 0.056 -2.531 -0.980", "O -0.994 1.407 -0.205", "H 1.823 -0.743 0.718", "H 0.172 1.777 3.189", "H 2.145 1.608 1.427", "H -1.900 -1.160 0.413", "H -2.579 -0.147 1.509", "H -1.268 0.549 -1.485", "H -0.023 -1.305 -2.107", "H 1.252 0.702 -2.048", "H 1.797 1.466 -0.799", "H 0.754 -3.175 -1.171", "H 0.407 -1.963 -0.221", "H -0.544 2.192 -0.546", "H -1.606 -1.367 2.012"], "saddle 1": ["O -0.005 0.792 -1.360", "Al -1.062 -0.268 -0.410", "O -0.329 -1.797 -0.001", "O -2.172 0.486 0.703", "N -2.386 -0.879 -1.743", "O 1.471 1.858 0.637", "O 1.018 0.731 1.455", "O -0.851 1.752 2.890", "O 2.408 -1.255 0.693", "O 2.387 -0.474 -1.999", "H -0.418 1.415 -1.974", "H 0.596 -1.795 0.302", "H -1.813 0.927 1.498", "H -3.056 -1.545 -1.344", "H -2.941 -0.108 -2.129", "H -1.948 -1.352 -2.540", "H 0.995 1.660 -0.208", "H -0.899 1.253 3.718", "H -0.066 1.344 2.374", "H 1.909 -0.430 1.062", "H 3.069 -1.503 1.355", "H 1.531 -0.001 -1.885", "H 2.564 -0.811 -1.094"], "intermediate 1": ["O 0.630 1.087 0.915", "Al 0.178 0.793 -0.822", "O 0.814 1.951 -2.029", "O -0.948 -0.518 -1.335", "N -1.497 1.988 -0.628", "O 2.803 0.061 -0.198", "O 1.633 -0.461 -0.905", "O 1.278 -2.711 0.438", "O -2.407 -1.176 0.896", "O 0.022 -1.121 2.385", "H 0.347 1.908 1.338", "H 1.670 1.699 -2.400", "H -0.521 -1.357 -1.555", "H -2.156 1.618 0.063", "H -1.281 2.947 -0.343", "H 2.355 0.565 0.522", "H 1.387 -1.882 -0.121", "H 0.453 -1.794 1.811", "H 0.618 -3.243 -0.030", "H -1.949 -0.948 0.048", "H -2.014 2.059 -1.509", "H 0.246 -0.271 1.923", "H -1.663 -1.199 1.535"], "saddle 2": ["O 1.677 0.326 0.275", "Al 0.098 0.041 1.026", "O 0.124 -0.478 2.706", "O -1.040 -0.816 -0.023", "N 1.298 -2.804 1.078", "O -1.908 1.796 1.431", "O -0.511 1.755 1.012", "O -2.756 0.959 -1.104", "O -0.522 2.662 -1.590", "O 1.505 0.863 -2.353", "H 2.386 -0.290 0.501", "H 0.464 -1.385 2.747", "H -0.978 -1.779 -0.073", "H 0.740 -3.637 1.282", "H 1.479 -2.821 0.072", "H -2.382 1.587 0.587", "H 2.203 -2.948 1.533", "H -2.100 1.572 -1.502", "H -2.198 0.190 -0.819", "H 0.164 2.079 -1.986", "H -0.470 2.440 -0.628", "H 1.122 0.082 -2.780", "H 1.605 0.607 -1.394"], "the products' complex": ["O -1.234 1.287 -2.922", "Al -0.756 0.921 -1.272", "O 0.766 1.692 -0.806", "O -2.027 1.419 -0.153", "N 2.421 -1.633 -0.222", "O 0.335 -1.333 -1.880", "O -0.700 -0.856 -0.959", "O -0.341 -1.309 1.732", "O -2.552 0.321 2.230", "O 1.472 0.873 1.730", "H -0.548 1.283 -3.603", "H 1.512 1.606 -1.415", "H -2.370 2.319 -0.226", "H 2.438 -0.839 0.424", "H 2.353 -2.478 0.350", "H 1.138 -1.459 -1.259", "H 3.331 -1.665 -0.688", "H -0.405 -1.246 0.748", "H -1.146 -0.829 2.033", "H -2.406 0.744 1.338", "H -3.406 -0.131 2.158", "H 1.254 1.207 0.826", "H 0.869 0.105 1.837"]}, "run_times": ["search by a learned potential (OrbMol-v2) plus a model of solvation, 5 runs (13 to 23 atoms): 121 to 1,088 s each on 16 vCPUs (AMD EPYC).", "convergence of saddles, with the descents to their ends, by B3LYP-D4 in C-PCM water, in PySCF, 8 runs (23 atoms): 322 to 625 s each on 8 vCPUs (AMD EPYC, Intel Xeon).", "relaxation of the lowest candidates by B3LYP-D4 in C-PCM water, in PySCF, 3 runs (23 atoms): 260 to 300 s each on 8 vCPUs (AMD EPYC).", "vibrations by B3LYP-D4 in C-PCM water, in PySCF, 6 runs (23 atoms): 438 to 531 s each on 16 vCPUs (AMD EPYC, Intel Xeon).", "def2-TZVPD single points in PySCF, in four functionals in SMD water, and in ωB97M-V also in C-PCM and a vacuum, 14 runs (4 to 23 atoms): 14 to 785 s each on 4 vCPUs (AMD EPYC, Intel Xeon).", "search by a learned potential (OrbMol-v2) plus a model of solvation, 4 runs (4 to 10 atoms): 14 to 270 s each on 4 vCPUs (AMD EPYC).", "relaxation of the lowest candidates by B3LYP-D4 in C-PCM water, in PySCF, 5 runs (4 to 13 atoms): 19 to 140 s each on 4 vCPUs (AMD EPYC, Intel Xeon).", "vibrations by B3LYP-D4 in C-PCM water, in PySCF, 5 runs (4 to 13 atoms): 12 to 184 s each on 4 vCPUs (AMD EPYC, Intel Xeon).", "ωB97M-V/def2-QZVPPD single point in SMD water, in PySCF, 5 runs (23 atoms): 247 to 355 s each on 8 vCPUs (AMD EPYC, Intel Xeon).", "ωB97M-V/def2-QZVPPD single point in SMD water, in PySCF, 2 runs (10 to 13 atoms): 64 to 65 s each on 4 vCPUs (AMD EPYC, Intel Xeon)."]}